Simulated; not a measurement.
{"formula": "CaFe2P2", "space_group": "I4/mmm", "property": "plasma frequency and Fermi velocity", "method": {"name": "r²SCAN", "program": "The DFT code and BoltzTraP2 26.3.1", "known_error": "In our tests on 28 metals, its plasma frequencies missed the measured ones by 13% in the median and were mostly too high, most of all in the magnets Fe and FeSn, at 1.7 and 2.6 times the measured."}, "notes": ["These are the figures of the magnetic order that is given, and can change much with that order.", "The remaining notes are on the crystal's structure and ground state.", "In square sheets of Fe in tetrahedra, r²SCAN gives moments that are too large, and often a gap. Real crystals with such sheets are mostly metals, with smaller moments or, as in FeSe and LiFeAs, no magnetic order.", "r²SCAN can give a metal moments that are too large, or that the real one lacks, and can choose the wrong order."], "caution": "Some of these results are doubtful; see the notes after them.", "values": {"plasma_frequency_eV": null, "rms_fermi_velocity_1e5_m_per_s": null, "resistivity_times_mean_free_path_1e-16_ohm_m2": null}, "structure": {"cell": {"a": 3.791, "c": 11.154}, "sites": [["Ca", "2a", 0, 0, 0], ["Fe", "4d", 0, 0.5, 0.25], ["P", "4e", 0, 0, 0.3602]], "relaxed_in": "r²SCAN", "starting_structure": "a measured one from the Crystallography Open Database"}, "ground_state": {"method": "r²SCAN", "program": "dft", "energy_above_hull_meV_per_atom": 0, "magnetic_order": "antiferromagnetic"}, "notes_on_the_results": {"notes": ["BoltzTraP2 interpolated the bands from 1491 irreducible k-points. The sums over the Fermi surface are at 300 K, without spin–orbit coupling, averaged over magnetic domains. The plasma frequency is Drude's, unscreened. All electrons are taken to have one mean free path λ, which isn't calculated. Correlations that make electrons heavier are left out. The figures below failed a check, so they are only a guide, and aren't given as values.", "The plasma frequency is 0.86 eV in the ab plane and 1.21 along c, with a root mean square of 0.99. The root-mean-square velocity is 2.53 × 10⁵ m/s.", "The resistivity times λ is 169 × 10⁻¹⁶ Ω m² in the ab plane and 109 along c, with a harmonic mean of 143.", "These figures aren't settled: between the two densest k-meshes that were used, the lowest, the middle and the highest plasma frequency differ by 0.07, 0.14 and 0.16 eV, and their root mean square by 13%.", "The remaining notes are on the crystal's structure and ground state.", "Its volume ends 8% larger and its cell's c ends 12% longer than in the measured structure from which it began, which is beyond the usual error.", "In its magnetic order, a distortion strains the crystal by up to 1.3%, which is averaged out in the structure that is given."]}, "run_times": {"this_property": ["r²SCAN single point with band energies, 8 runs (10 atoms, 640 k-points, spin-polarised): from 10 s (bands at 83 k-points) to 73 s (bands at 746 k-points) on 16 vCPUs (AMD EPYC), summing to 5.3 min.", "BoltzTraP2, band interpolation and Boltzmann transport, 4 runs (10 atoms, 8 bands): from 4 s (83 irreducible k-points) to 15 s (1,491 irreducible k-points) on 4 vCPUs (Intel Xeon), summing to 30 s.", "Together these used 87 vCPU-minutes."]}}